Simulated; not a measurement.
{"formula": "MgPd8Cu2", "space_group": "C2/m", "property": "electric field gradients and quadrupole couplings", "method": {"name": "r²SCAN", "program": "our DFT code", "known_error": "In our tests on 74 crystals, 83 quadrupole couplings of various elements lay typically 10% from the measured ones, and within 25% four times in five, though small ones can be far off."}, "notes": ["The gradients are for atoms at rest. Vzz is the tensor's principal value of largest size. A coupling is the size of eQVzz/h, for the isotope's tabulated quadrupole moment Q (Stone, IAEA, INDC(NDS)-0833, 2021). A site's number counts its element's sites in the structure's order."], "caution": "Some of these results are doubtful; see the notes after them.", "values": {"sites": {"Mg": {"Vzz_1e21_V_per_m2": 0.1, "asymmetry": 0.71, "isotope": "25Mg", "quadrupole_coupling_size_MHz": 0.49, "highest_NQR_line_MHz": 0.136}, "Pd1": {"Vzz_1e21_V_per_m2": 1.07, "asymmetry": 0.85, "isotope": "105Pd", "quadrupole_coupling_size_MHz": 17.1, "highest_NQR_line_MHz": 4.64}, "Pd2": {"Vzz_1e21_V_per_m2": -2.69, "asymmetry": 0.28, "isotope": "105Pd", "quadrupole_coupling_size_MHz": 42.9, "highest_NQR_line_MHz": 12.7}, "Pd3": {"Vzz_1e21_V_per_m2": -1.89, "asymmetry": 0.39, "isotope": "105Pd", "quadrupole_coupling_size_MHz": 30.2, "highest_NQR_line_MHz": 8.8}, "Pd4": {"Vzz_1e21_V_per_m2": -2.2, "asymmetry": 0.56, "isotope": "105Pd", "quadrupole_coupling_size_MHz": 35.1, "highest_NQR_line_MHz": 9.99}, "Cu": {"Vzz_1e21_V_per_m2": -0.65, "asymmetry": 0.71, "Vzz_axis": "at 46° to its shortest bond (to Pd)", "isotope": "63Cu", "quadrupole_coupling_size_MHz": 3.44, "highest_NQR_line_MHz": 1.86}}}, "structure": {"cell": {"a": 13.797, "b": 3.882, "c": 6.203, "beta": 107.07}, "sites": [["Mg", "2a", 0, 0, 0], ["Pd", "4i", 0.0965, 0, 0.4602], ["Pd", "4i", 0.1825, 0, 0.9156], ["Pd", "4i", 0.3585, 0, 0.8031], ["Pd", "4i", 0.4525, 0, 0.2708], ["Cu", "4i", 0.2725, 0, 0.3627]], "relaxed_in": "r²SCAN", "starting_structure": "a calculated one from the Alexandria database"}, "ground_state": {"method": "r²SCAN", "program": "our DFT code", "energy_above_hull_meV_per_atom": 18, "magnetic_order": "none"}, "notes_on_the_results": {"notes": ["By Löwdin's projections, Cu's d orbitals hold 9.78 electrons, and dxy + dx²−y² − (dxz + dyz)/2 − dz² is +0.01, with z along the axis of Vzz. These counts move charge from anions to cations, so they compare only between sites with like neighbours, and to about 0.03 electron. A positive imbalance makes Vzz more positive, but uneven p orbitals, which aren't counted, often outweigh it.", "The gradient at Pd1, Pd2, Pd3 and Pd4 is what is left of large parts that cancel. In our repeats of gradients over 0.3 × 10²¹ V/m² that passed our other checks, our DFT code's and VASP's sizes differed by over a quarter at 3 of 36 sites of Pd and 12 of 55 of Pt.", "At Mg, Pd1, Pd2, Pd3 and Pd4, a coarser mesh of k-points may change the gradient by up to a quarter, or by 0.04 × 10²¹ V/m² where it is small.", "Where the asymmetry is near 1, Vzz's sign and axis say little."]}, "run_times": {"this_property": ["Our DFT code, r²SCAN single point with electric field gradients, 2 runs (11 atoms): 22 s (600 k-points) and 35 s (1,250 k-points) on 16 vCPUs (AMD EPYC).", "Our DFT code, r²SCAN single point (11 atoms, 600 k-points): 26 s on 16 vCPUs (AMD EPYC).", "Together these used 22 vCPU-minutes."]}}